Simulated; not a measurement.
{"formula": "C6H16Cl6N4O4Re", "space_group": "P-1", "property": "band gap and magnetic moments under pressure", "method": {"name": "r²SCAN+rVV10, from cells of slightly less and more volume with the shape and atoms relaxed, at 0 K", "program": "dft", "known_error": "In our tests of r²SCAN on nine mostly stiff crystals without moments, the gap's dE/d ln V was on average 1.0 eV from the measured one and its dE/dP 7 meV per GPa, though a soft crystal's error per GPa can be many times that, and those tests say nothing of a magnet's slopes."}, "notes": ["Its molecules, chains or layers are only weakly bound to one another, so the modulus, and any slope per GPa, is rough.", "The slopes leave out spin–orbit coupling, which can change them.", "The remaining notes are on the crystal's structure and ground state.", "Without a U, the gap in r²SCAN+rVV10 of a compound with moments on an open d shell can be several times too narrow.", "With spin–orbit coupling a gap in r²SCAN+rVV10 is usually too narrow, so it needn't be nearer the real one than the gap without.", "The magnetic orders were compared without spin–orbit coupling, which is strong on Re, and can change which is lowest.", "r²SCAN+rVV10 can choose the wrong magnetic order, or give one to a crystal that really has none."], "caution": "Some of these results are doubtful; see the notes after them.", "structure": {"cell": {"a": 7.846, "b": 7.964, "c": 8.155, "alpha": 108.5, "beta": 111.93, "gamma": 99.69}, "sites": [["N", "2i", 0.3157, 0.5976, 0.5468], ["N", "2i", 0.4639, 0.6712, 0.3907], ["H", "2i", 0.1409, 0.7762, 0.5265], ["H", "2i", 0.1716, 0.6028, 0.8796], ["H", "2i", 0.271, 0.4456, 0.8574], ["H", "2i", 0.2633, 0.1396, 0.792], ["H", "2i", 0.2879, 0.5593, 0.6475], ["H", "2i", 0.3265, 0.8651, 0.3181], ["H", "2i", 0.4453, 0.3135, 0.6721], ["H", "2i", 0.4749, 0.2753, 0.9407], ["Re", "1a", 0, 0, 0], ["C", "2i", 0.2466, 0.7261, 0.4893], ["C", "2i", 0.3391, 0.7717, 0.3897], ["C", "2i", 0.4485, 0.5643, 0.486], ["O", "2i", 0.2743, 0.5674, 0.8521], ["O", "2i", 0.3609, 0.2524, 0.8221], ["Cl", "2i", 0.0581, 0.0768, 0.3271], ["Cl", "2i", 0.066, 0.3189, 0.0551], ["Cl", "2i", 0.3293, 0.0292, 0.09]], "relaxed_in": "r²SCAN+rVV10", "starting_structure": "a measured one from the Crystallography Open Database"}, "values": {"gap_slope_with_pressure_meV_per_GPa": -36.9, "gap_slope_with_log_volume_eV": 0.63, "least_direct_gap_slope_with_log_volume_eV": -1.56, "log_moment_slope_with_log_volume": 0.02, "hydrostatic_bulk_modulus_GPa": 17.2}, "ground_state": {"method": "r²SCAN+rVV10", "program": "dft", "energy_above_hull_meV_per_atom": 139, "band_gap_eV": 2.02, "band_gap_with_spin_orbit_eV": 1.82, "magnetic_order": "ferromagnetic", "kind_of_order_is_decided_in_this_method": false}, "notes_on_the_results": {"notes": ["With 2% less and more volume (steps of 0.02 in ln V), and the shape and atoms relaxed, in the same magnetic order, the pressure changes by +0.37 and −0.32 GPa, which is a bulk modulus of 17.2 GPa. Each 1% of volume changes a by 0.18%, b by 0.32% and c by 0.30%, and the angles too.", "The r²SCAN+rVV10 gap changes by −13 meV when squeezed and by +12 meV when stretched, so dE/d ln V is 0.63 eV and dE/dP is −36.9 meV per GPa.", "The least direct gap changes by +30 meV when squeezed and by −32 meV when stretched, so its dE/d ln V is −1.56 eV and its dE/dP is 91.0 meV per GPa.", "The integral of the spin density's size, which is 0.09 μB per atom, changes by −0.04% when squeezed and by +0.04% when stretched, so d ln m/d ln V is 0.02. The net moment doesn't change.", "A slope of under 1 eV in the volume is within the method's error, so even its sign is unsure.", "The remaining notes are on the crystal's structure and ground state.", "The magnetic order is undecided, since the lowest states are too close to rank with confidence. The spins lie 7.8 Å or more apart and hardly couple, so they would be paramagnetic at all but the lowest temperatures.", "The gap depends on the order: in r²SCAN+rVV10 and on the same k-points, another state, with opposed spins and no net moment, has a gap that is 0.06 eV wider."]}, "run_times": {"this_property": ["r²SCAN+rVV10 relaxation in a fixed cell, 9 runs (37 atoms, 96 k-points, spin-polarised): from 48 s (1 step) to 3.5 min (8 steps) on 16 vCPUs, summing to 17 min.", "r²SCAN+rVV10 single point with band energies, 3 runs (37 atoms, 96 k-points, spin-polarised): from 26 s (bands at 40 k-points) to 57 s (bands at 56 k-points) on 16 vCPUs (Intel Xeon), summing to 2.2 min.", "Together these used 5.1 vCPU-hours."]}}